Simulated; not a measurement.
{"formula": "RuTa3S6", "space_group": "P6_322", "property": "band gap", "method": {"name": "HSE06, without phonons or spin–orbit coupling, but for the values that name the coupling", "program": "dft", "known_error": "In our tests HSE06 closed several narrow gaps, of up to 0.3 eV, and an optical one of 0.75 eV. A zero can also be false where the real crystal has a lower symmetry."}, "notes": ["The calculation keeps the crystal's symmetry, so it could miss a gap that needs orbitals or charges to order, or atoms to pair."], "structure": {"cell": {"a": 5.753, "c": 11.958}, "sites": [["Ru", "2c", "1/3", "2/3", 0.25], ["Ta", "2a", 0, 0, 0], ["Ta", "4f", "1/3", "2/3", 0.5028], ["S", "12i", -0.0002, 0.3324, 0.6309]], "relaxed_in": "r²SCAN", "starting_structure": "a guess, made by putting other elements into another crystal's structure, and relaxing or resizing it with learned potentials"}, "values": {"band_gap_eV": 0.0, "band_gap_with_spin_orbit_eV": 0.0}, "ground_state": {"method": "r²SCAN", "program": "dft", "energy_above_hull_meV_per_atom": 9, "band_gap_eV": 0.0, "band_gap_with_spin_orbit_eV": 0.0, "magnetic_order": "none"}, "notes_on_the_results": {"notes": ["When HSE06 is made self-consistent with spin–orbit coupling, there is still no gap."]}, "run_times": {"this_property": ["HSE06 single point with band energies (20 atoms, 75 k-points, bands at 11 k-points): 66 s on 16 vCPUs (AMD EPYC).", "HSE06 single point (20 atoms, 75 k-points): 33 s on 16 vCPUs (AMD EPYC).", "r²SCAN+SOC single point with band energies (20 atoms, 108 k-points, with a search for the band edges over many further k-points): 88 s on 16 vCPUs (AMD EPYC).", "HSE06+SOC single point with band energies (20 atoms, 75 k-points, bands at 3 k-points): 15 min on 16 vCPUs (AMD EPYC).", "Together these used 4.8 vCPU-hours."]}}